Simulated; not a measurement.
{"formula": "RbFeZrSe3", "space_group": "P2_1/m", "property": "Bader charges", "method": {"name": "r²SCAN+rVV10, with Bader's analysis of the density", "program": "our DFT code", "known_error": "In our tests on over 100 crystals, our DFT code's and VASP's mean charges of an element differed by 0.01 e in the median, and by about 0.3 e at most, in perchlorates, where our DFT code's match a calculation with all the electrons."}, "notes": ["Sites are numbered by element in the order of the structure's list, and are given only where an element's atoms differ by 0.05 e or more.", "A Bader charge is not an oxidation state: in a salt it's usually smaller, and in an alloy it also counts how the atoms share the space.", "Our own script averages the atoms' charges, and gives any maximum of the density on a bond between two like atoms of a non-metal or metalloid to those atoms.", "The remaining notes are on the crystal's structure and ground state.", "r²SCAN's large moments can open a gap in a chalcogenide or pnictide of Fe, Co or Ni that is really a metal, as FeSe is, though a real gap may also be over twice as wide.", "r²SCAN+rVV10 can choose the wrong magnetic order, or give one to a crystal that really has none."], "values": {"mean_charges_e": {"Rb": 0.81, "Fe": 0.59, "Zr": 1.91, "Se": -1.1}, "charges_of_unlike_sites_e": {"Se1": -1.1, "Se2": -1.18, "Se3": -1.03}, "mean_basin_volumes_Å3": {"Rb": 27.3, "Fe": 13.5, "Zr": 13.7, "Se": 32.9}}, "structure": {"cell": {"a": 8.993, "b": 3.887, "c": 9.778, "beta": 114.09}, "sites": [["Rb", "2e", 0.2347, 0.25, 0.2534], ["Fe", "2e", 0.095, 0.25, 0.6156], ["Zr", "2e", 0.6944, 0.25, 0.1594], ["Se", "2e", 0.1115, 0.25, 0.8691], ["Se", "2e", 0.5246, 0.25, 0.8507], ["Se", "2e", 0.7928, 0.25, 0.4642]], "relaxed_in": "r²SCAN+rVV10", "starting_structure": "a calculated one from the Alexandria database"}, "ground_state": {"method": "r²SCAN+rVV10", "program": "our DFT code", "energy_above_hull_meV_per_atom": 0, "magnetic_order": "antiferromagnetic"}, "run_times": {"this_property": ["Our DFT code, r²SCAN+rVV10 single point with Bader charges (24 atoms, 80 k-points, spin-polarised): 3.9 min on 16 vCPUs (Intel Xeon)."]}}